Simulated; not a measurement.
{"formula": "GaTe", "space_group": "C2/m", "property": "electric field gradients and quadrupole couplings", "method": {"name": "r²SCAN+rVV10", "program": "dft", "known_error": "In our tests on 74 crystals, 83 quadrupole couplings of various elements lay typically 10% from the measured ones, and within 25% four times in five, though small ones can be far off."}, "notes": ["The gradients are for atoms at rest. Vzz is the tensor's principal value of largest size. A coupling is the size of eQVzz/h, for the isotope's tabulated quadrupole moment Q (Stone, IAEA, INDC(NDS)-0833, 2021). A site's number counts its element's sites in the structure's order.", "Spin–orbit coupling is left out, which can move the gradients at and beside Te. In our tests it moved some heavy elements' by next to nothing, and Bi's in Bi₂Se₃ by over half.", "The remaining notes are on the crystal's structure and ground state.", "The gap in r²SCAN+rVV10 is typically 20 to 30% too narrow, by our tests."], "structure": {"cell": {"a": 17.595, "b": 4.084, "c": 10.542, "beta": 105.27}, "sites": [["Ga", "4i", 0.0629, 0, 0.0825], ["Ga", "4i", 0.2604, 0, 0.6987], ["Ga", "4i", 0.3623, 0, 0.5829], ["Te", "4i", 0.0409, 0, 0.3254], ["Te", "4i", 0.3395, 0, 0.3248], ["Te", "4i", 0.345, 0, 0.9481]], "relaxed_in": "r²SCAN+rVV10", "starting_structure": "a measured one from the Crystallography Open Database"}, "values": {"sites": {"Ga1": {"Vzz_1e21_V_per_m2": -8.1, "asymmetry": 0.06, "Vzz_axis": "towards a neighbouring Ga", "isotope": "69Ga", "quadrupole_coupling_size_MHz": 33.5, "highest_NQR_line_MHz": 16.8}, "Ga2": {"Vzz_1e21_V_per_m2": -7.67, "asymmetry": 0.04, "Vzz_axis": "towards a neighbouring Ga", "isotope": "69Ga", "quadrupole_coupling_size_MHz": 31.7, "highest_NQR_line_MHz": 15.9}, "Ga3": {"Vzz_1e21_V_per_m2": -7.62, "asymmetry": 0.12, "Vzz_axis": "towards a neighbouring Ga", "isotope": "69Ga", "quadrupole_coupling_size_MHz": 31.5, "highest_NQR_line_MHz": 15.8}, "Te1": {"Vzz_1e21_V_per_m2": -13.9, "asymmetry": 0.02}, "Te2": {"Vzz_1e21_V_per_m2": -15.6, "asymmetry": 0.08}, "Te3": {"Vzz_1e21_V_per_m2": -11.0, "asymmetry": 0.39}}}, "ground_state": {"method": "r²SCAN+rVV10", "program": "dft", "energy_above_hull_meV_per_atom": 0, "magnetic_order": "none"}, "notes_on_the_results": {"notes": ["By Löwdin's projections, Ga1's p orbital along the axis of Vzz holds 0.75 electrons, and the two across it 0.58 each on average; Ga2's p orbital along the axis of Vzz holds 0.76 electrons, and the two across it 0.58 each on average; Ga3's p orbital along the axis of Vzz holds 0.76 electrons, and the two across it 0.59 each on average. These counts move charge from anions to cations, so they compare only between sites with like neighbours, and to about 0.03 electron. So small an imbalance says little about the gradient."]}, "run_times": {"this_property": ["r²SCAN+rVV10 single point with electric field gradients (12 atoms, 120 k-points): 12 s on 16 vCPUs (AMD EPYC).", "r²SCAN+rVV10 single point (12 atoms, 120 k-points): 15 s on 16 vCPUs (AMD EPYC).", "Together these used 7.2 vCPU-minutes."]}}